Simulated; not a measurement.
{"formula": "CaF2", "space_group": "Pnma", "property": "Raman spectrum", "method": {"name": "harmonic modes at Γ, from force constants, Born charges and Raman tensors by perturbation theory in r²SCAN, with Placzek's formula for a powder's areas at 532 nm and 300 K, off resonance", "program": "The DFT code, with our own scripts for the modes, their symmetries and their areas", "known_error": "In our tests on 40 insulators, half of 110 measured Raman lines were met within 1.4%, and nine in ten within 7%; the line of largest area was the one that is measured strongest in 8 of 10 crystals (whose spectra we took from memory), and no efficiency was set against a measured one."}, "notes": ["Strongest means of largest area. Widths aren't calculated, and a narrow line may stand taller.", "Only a few kinds of bond are examined in naming a mode's motion, so it may also stretch others.", "The remaining notes are on the crystal's structure and ground state.", "A real form can lie above another if it is made at high pressure or temperature. DFT can also misrank two forms, as r²SCAN puts rutile above anatase, and hcp Co above bcc.", "The gap of a halide in r²SCAN is typically 25 to 35% too narrow, by our tests."], "caution": "Some of these results are doubtful; see the notes after them.", "structure": {"cell": {"a": 5.927, "b": 3.563, "c": 6.972}, "sites": [["Ca", "4c", 0.2492, 0.25, 0.111], ["F", "4c", 0.3573, 0.25, 0.426], ["F", "4c", 0.479, 0.25, 0.8355]], "relaxed_in": "r²SCAN", "starting_structure": "a calculated one from the Materials Project"}, "values": {"lines_allowed_by_symmetry": 18, "strongest_line_cm-1": 246, "strongest_line_percent_of_area": 17, "strongest_line_efficiency_1e-9_per_cm_per_sr": 5.7, "total_efficiency_1e-9_per_cm_per_sr": 34, "lines": [{"frequency_cm-1": 136, "symmetry": "B3g", "area_percent_of_strongest": 5, "kinetic_energy_and_motion": "Ca 85%, F 15%"}, {"frequency_cm-1": 137, "symmetry": "Ag", "area_percent_of_strongest": 57, "kinetic_energy_and_motion": "Ca 63%, F 37%"}, {"frequency_cm-1": 157, "symmetry": "B1g", "area_percent_of_strongest": 34, "kinetic_energy_and_motion": "Ca 77%, F 23%"}, {"frequency_cm-1": 208, "symmetry": "B2g", "area_percent_of_strongest": 13, "kinetic_energy_and_motion": "F 93%; stretches Ca–F"}, {"frequency_cm-1": 215, "symmetry": "Ag", "area_percent_of_strongest": 31, "kinetic_energy_and_motion": "Ca 56%, F 44%"}, {"frequency_cm-1": 218, "symmetry": "B1g", "area_percent_of_strongest": 45, "kinetic_energy_and_motion": "F 84%, Ca 16%"}, {"frequency_cm-1": 221, "symmetry": "Ag", "area_percent_of_strongest": 15, "kinetic_energy_and_motion": "F 57%, Ca 43%"}, {"frequency_cm-1": 238, "symmetry": "B3g", "area_percent_of_strongest": 13, "kinetic_energy_and_motion": "F 94%; stretches Ca–F"}, {"frequency_cm-1": 246, "symmetry": "Ag", "area_percent_of_strongest": 100, "kinetic_energy_and_motion": "F 85%"}, {"frequency_cm-1": 267, "symmetry": "B2g", "area_percent_of_strongest": 46, "kinetic_energy_and_motion": "F 55%, Ca 45%"}, {"frequency_cm-1": 292, "symmetry": "B2g", "area_percent_of_strongest": 1, "kinetic_energy_and_motion": "Ca 71%, F 29%"}, {"frequency_cm-1": 322, "symmetry": "B2g", "area_percent_of_strongest": 11, "kinetic_energy_and_motion": "F 89%"}, {"frequency_cm-1": 347, "symmetry": "Ag", "area_percent_of_strongest": 36, "kinetic_energy_and_motion": "F 93%"}, {"frequency_cm-1": 352, "symmetry": "B3g", "area_percent_of_strongest": 72, "kinetic_energy_and_motion": "F 90%"}, {"frequency_cm-1": 356, "symmetry": "Ag", "area_percent_of_strongest": 79, "kinetic_energy_and_motion": "F 84%, Ca 16%; stretches Ca–F"}, {"frequency_cm-1": 356, "symmetry": "B2g", "area_percent_of_strongest": 22, "kinetic_energy_and_motion": "F 66%, Ca 34%"}, {"frequency_cm-1": 359, "symmetry": "B1g", "area_percent_of_strongest": 3, "kinetic_energy_and_motion": "F 93%; stretches Ca–F"}, {"frequency_cm-1": 399, "symmetry": "B2g", "area_percent_of_strongest": 11, "kinetic_energy_and_motion": "F 69%, Ca 31%"}], "optical_modes_by_where_symmetry_allows_them": {"Raman": "6Ag + 3B1g + 6B2g + 3B3g", "infrared": "5B1u + 2B2u + 5B3u", "neither Raman nor infrared": "3Au"}, "mean_electronic_permittivity": 2.33}, "measured": ["Measured on CaF2 (fluorite, Fm-3m): electronic permittivity 2.06 (above 10^12 Hz).", "Measured on CaF2 (fluorite, Fm-3m): electronic permittivity 2.047 (80 K).", "Measured on CaF2 (fluorite, Fm-3m): electronic permittivity 2.05 (300 K, FT-IR reflectivity and transmittance with Lorentz fit)."], "ground_state": {"method": "r²SCAN", "program": "dft", "energy_above_hull_meV_per_atom": 35, "magnetic_order": "none"}, "notes_on_the_results": {"notes": ["The line at 356 cm⁻¹ is 79% as strong as the strongest, so the calculation's error could make them change places.", "In the vibration at 246 cm⁻¹, with the largest move of an atom taken as 0.1 Å, the first-order changes of length include −0.05 to +0.11 Å for Ca–F (2.29 to 2.73 Å long, and changing most at 2.34).", "For the three strongest lines, the sites with at least 15% of the kinetic energy are: F2 (51%) and F1 (34%) in the Ag line at 246 cm⁻¹; F1 (83%) and Ca (16%) in the Ag line at 356 cm⁻¹; F1 (90%) in the B3g line at 352 cm⁻¹. An element's sites are numbered in the structure's order.", "A separate calculation of its harmonic spectrum, by frozen waves, found no imaginary mode at its own wavevectors.", "The remaining notes are on the crystal's structure and ground state.", "The crystal lies 35 meV per atom above another structure of this formula, a measured one (COD 2300449) in space group Fm-3m."]}, "run_times": {"this_property": ["r²SCAN DFPT Γ-point phonons, permittivity and Born charges with their ground state (12 atoms, 60 k-points, further k-points of its own for the field's response): 15 s on 16 vCPUs (AMD EPYC).", "r²SCAN DFPT Raman tensors and χ⁽²⁾ with their ground state (12 atoms, 45 k-points, further k-points of its own for the field's response): 15 s on 16 vCPUs (AMD EPYC).", "Together these used 8.0 vCPU-minutes."]}}